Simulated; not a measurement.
{"formula": "EuPdGe", "space_group": "P2_1/c", "property": "Bader charges", "method": {"name": "r²SCAN, with Bader's analysis of the density", "program": "our DFT code", "known_error": "In our tests on over 100 crystals, our DFT code's and VASP's mean charges of an element differed by 0.01 e in the median, and by about 0.3 e at most, in perchlorates, where our DFT code's match a calculation with all the electrons."}, "notes": ["A Bader charge is not an oxidation state: in a salt it's usually smaller, and in an alloy it also counts how the atoms share the space.", "Our own script averages the atoms' charges, and gives any maximum of the density on a bond between two like atoms of a non-metal or metalloid to those atoms.", "Electrons between the atoms, as in an electride, count as an atom's unless the density has a maximum there.", "The remaining notes are on the crystal's structure and ground state.", "A real form can lie above another if it is made at high pressure or temperature. DFT can also misrank two forms, as r²SCAN puts rutile above anatase, and hcp Co above bcc.", "r²SCAN puts Eu's filled 4f levels too high, which narrows the gap of a compound of divalent Eu or closes it, and its volume can be 5% too small.", "r²SCAN can choose the wrong magnetic order in a metal."], "caution": "The crystal's structure or ground state is in some doubt; see the notes after the results.", "values": {"mean_charges_e": {"Eu": 1.33, "Pd": -0.85, "Ge": -0.49}, "mean_basin_volumes_Å3": {"Eu": 20.4, "Pd": 23.2, "Ge": 22.2}}, "structure": {"cell": {"a": 6.149, "b": 6.016, "c": 7.985, "beta": 116.93}, "sites": [["Eu", "4e", 0.2021, 0.1373, 0.379], ["Pd", "4e", 0.393, 0.6014, 0.3137], ["Ge", "4e", 0.2315, 0.6393, 0.5491]], "relaxed_in": "r²SCAN", "starting_structure": "a measured one from the Crystallography Open Database"}, "ground_state": {"method": "r²SCAN", "program": "our DFT code", "energy_above_hull_meV_per_atom": 26, "magnetic_order": "antiferromagnetic", "kind_of_order_is_decided_in_this_method": false}, "notes_on_the_results": {"notes": ["The remaining notes are on the crystal's structure and ground state.", "The crystal lies 26 meV per atom above another structure of this formula, one built by analogy with a form of EuAuGe, in space group Imm2.", "The magnetic order is undecided, since the lowest states are too close to rank with confidence."]}, "run_times": {"this_property": ["Our DFT code, r²SCAN single point with Bader charges (24 atoms, 196 k-points, spin-polarised): 2.1 min on 16 vCPUs (AMD EPYC)."]}}